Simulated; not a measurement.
{"step": "Mo(CO)2(NO)* → Mo(CO)2* + NO*", "face": "Mo(111)", "about": "Part of a network of reactions for the thermal atomic layer deposition of Mo on itself. The slab was cut from the crystal at rev-vdW-DF2's lattice (a = 3.149 Å), and is 9.7 Å thick, with its lowest 50% of atoms held. In rev-vdW-DF2 its surface energy is 8% above that of the lowest face that was tried, (110). In rev-vdW-DF2's tests of this slab with Cl, CO and an adatom, a finer k-mesh than the energies' moved an energy of adsorption by up to 0.03 eV (1.5%), a wider cell (where the site was the same) by 0.010 eV (0.6%), and more held layers by 0.06 eV (3.7%), where the percentages are of those energies' mean size.", "method": "Plane-wave PAW DFT in our DFT code. rev-vdW-DF2 made the structures and vibrations, from starts that learned potentials proposed, and r²SCAN+rVV10, optB88-vdW and RPBE are single points on those structures. optB88-vdW is close kin to rev-vdW-DF2, so their agreement shows little, and RPBE has no dispersion, so it binds large fragments too weakly. A star marks what is adsorbed. Each fragment is alone in its cell on a clean face, where a film that grows is crowded and rough. Energies are electronic, with no zero-point energy unless they say so. The slab is Mo84, with its lowest 42 atoms held, in a cell of 1.20 nm² by 25 Å, with a dipole correction. Its k-mesh is 2×2 shifted for structures and 3×3 shifted for energies, which are extrapolated from a Gaussian smearing of 0.2 eV. Each energy had a search for lower electronic states. rev-vdW-DF2's also tested for a magnet, and the other methods have spin only where it found one. Wavenumbers are with the slab held still, so by the reduced mass the stretch of a bond to one of its atoms is too low, by up to about half where that atom is much the lighter. Reactants and products are each at their lowest found, and apart, from runs that aren't among those timed here. Atoms count as bonded within 1.22 times the sum of their covalent radii plus 0.1 Å, and hollows of different stacking aren't told apart.", "search": "The learned potential PET-MAD began 18 scans and 40 guesses with the bonds half made, and refined the lowest, which it also tried at 24 other places. Another learned potential climbed from 32 copies of the lowest tops. DFT tried 3 of the lowest paths, and a lower one may exist. Moves between sites and conformers are taken to be faster than the step. One calculator jumped between all these structures, which is the likely cause of any warning on its trajectory's energy.", "known_errors": ["Against 15 barriers of small molecules on Ru, Rh, Ir and NiAl, derived from measurements (three are those of functionals that match molecular beams, one of them RPBE), the mean absolute error was 0.41 eV (46% of the mean size) in rev-vdW-DF2, 0.50 (55%) in r²SCAN+rVV10, 0.35 (39%) in optB88-vdW and 0.16 (18%) in RPBE. On average rev-vdW-DF2 put the 7 from the gas 0.56 eV (77%) too low, the 5 splittings on the surface 0.29 eV (31%) too low and the 3 recombinations 0.28 eV (22%) too high. In rev-vdW-DF2, 29 differences between them of over 0.2 eV (0.87 on average) were 58% off, and 86% had the right sign. So rev-vdW-DF2 missed our pass mark (0.2 eV and 25%, with differences under 50% off and 85% right in sign). RPBE met it. Trends between faces are barely tested. No measured case had a halogen, a precursor or a large ligand, or was on Mo or a silicide.", "In all 26 whole reactions that were checked against tabulated enthalpies (of metal halides, carbonyls and RuO₄), all four methods put the way from the gaseous precursor to the film too far uphill, by a mean 1.6 to 1.9 eV a molecule (47% to 57% of the mean size). Their spread doesn't show this error, and how it's shared among the steps is unknown.", "A random 162 steps were searched again on PET-MAD alone, about three times as hard and from another seed. In rev-vdW-DF2 its top was over 0.1 eV lower (about 14% of a typical barrier) in 24, and that much higher in 11. Only 10 of the lower ones were converged saddles that lead to the products, and those were at most 0.5 eV lower.", "As a test of the program alone, VASP made r²SCAN+rVV10 single points on the same structures for 1099 steps of smaller fragments without spin. Its barriers differed from our DFT code's by a mean 0.004 eV (0.6% of their mean size), and by at most 0.03."], "outcome": "The top is a saddle that was converged on DFT's forces, with a negative curvature along its mode. DFT relaxations from its two sides gave the structures before and after it. Those could stop at 0.05 eV/Å, so either may be a shelf and no true minimum.", "top_above_the_reactants_eV": {"rev-vdW-DF2": 0.34, "r²SCAN+rVV10": 0.45, "optB88-vdW": 0.33, "RPBE": 0.2, "range": "0.25 eV, 76% of their mean size (0.12 eV without RPBE)"}, "reaction_energy_eV": {"rev-vdW-DF2": -0.02, "r²SCAN+rVV10": 0.11, "optB88-vdW": 0.05, "RPBE": 0.05, "range": "0.13 eV, of values near zero (0.13 eV without RPBE)", "signs": "too near zero to tell"}, "rates": {"about": "By transition-state theory, at kT/h over the highest in free energy of the top and the two sides, with no tunnelling, diffusion or count of equivalent paths. Where two fragments meet, a constant is per site, and is to be multiplied by both coverages. The adsorbate's atoms vibrate harmonically on a rigid slab, with imaginary modes and those under 50 cm⁻¹ raised to that, which understates the entropy of what is loosely bound.", "°C": [200, 300, 400], "forward": {"rev-vdW-DF2_zero_point_change_to_the_top_eV": 0.0, "rev-vdW-DF2_prefactor_over_the_top_at_300_°C_per_s": "7.0e+12", "log10_rate_constant_per_s": {"rev-vdW-DF2": [9.1, 9.8, 10.3], "r²SCAN+rVV10": [8.0, 8.9, 9.5], "optB88-vdW": [9.3, 9.9, 10.4], "RPBE": [10.7, 11.1, 11.4], "range": [2.7, 2.2, 1.9], "range_without_RPBE": [1.3, 1.0, 0.9]}}, "backward": {"rev-vdW-DF2_zero_point_change_to_the_top_eV": -0.02, "rev-vdW-DF2_prefactor_over_the_top_at_300_°C_per_s": "2.4e+13", "log10_rate_constant_per_s": {"rev-vdW-DF2": [9.6, 10.3, 10.8], "r²SCAN+rVV10": [9.9, 10.5, 11.0], "optB88-vdW": [10.5, 11.1, 11.5], "RPBE": [11.9, 12.2, 12.4], "range": [2.3, 1.9, 1.6], "range_without_RPBE": [0.9, 0.8, 0.7]}}}, "in_rev-vdW-DF2": {"apart": {"Mo(CO)2(NO)*": "Mo to 7 Mo; C to 2 Mo; O to 2 Mo (×3); C to 1 Mo; N to 2 Mo", "Mo(CO)2*": "Mo to 4 Mo; C to 2 Mo; O to 1 Mo (×2); C to 4 Mo", "NO*": "N to 4 Mo; O to 1 Mo"}, "along_the_path": {"before": {"eV_against_the_top_on_the_structures_mesh": -0.31, "parting_Mo1–N6_Å": 2.11, "bonded": "Mo to 7 Mo; C to 2 Mo (×2); O to 2 Mo (×2); N to 2 Mo"}, "top": {"eV_against_the_top_on_the_structures_mesh": 0.0, "parting_Mo1–N6_Å": 2.64, "bonded": "Mo to 7 Mo; C to 2 Mo (×2); O to 2 Mo; N to 2 Mo; O to 1 Mo"}, "after": {"eV_against_the_top_on_the_structures_mesh": -0.4, "parting_Mo1–N6_Å": 3.85, "bonded": "Mo to 7 Mo; C to 2 Mo (×2); O to 1 Mo (×2); O to 2 Mo; N to 4 Mo"}}, "at_the_top": {"bonds_to_the_slab_Å": {"Mo1–Mo(s)": [2.59, 2.72, 2.8, 2.93, 3.0, 3.04, 3.1], "C2–Mo(s)": [1.99, 2.44], "C4–Mo(s)": [2.23, 2.62], "O5–Mo(s)": [2.34, 2.35], "N6–Mo(s)": [2.02, 2.02], "O7–Mo(s)": [2.04]}, "own_bonds_Å": {"Mo1–C2": 2.29, "Mo1–O3": 2.42, "C2–O3": 1.23, "Mo1–C4": 1.96, "C4–O5": 1.28, "Mo1–N6": 2.64, "N6–O7": 1.38}, "bader_charge_e": -2.6, "bader_charges_e": {"Mo1": 0.69, "C2": 0.18, "O3": -1.11, "C4": 0.07, "O5": -1.15, "N6": -0.62, "O7": -0.65}, "work_function_eV": {"clean": 4.27, "with_it": 4.85}, "d_band_centre_of_the_bonded_atoms_when_clean_eV": -0.15, "largest_move_of_a_slab_atom_Å": 0.28, "wavenumbers_cm-1": "64i 76 109 128 132 171 187 214 258 312 322 365 368 397 422 456 485 516 824 1298 1525", "structure_Å": "Mo1 0.00 0.00 1.00; C2 1.17 -1.94 1.34; O3 1.19 -1.49 2.49; C4 -1.85 0.47 1.45; O5 -3.12 0.62 1.54; N6 2.32 1.25 1.09; O7 3.00 2.32 1.66; Mo(s) 0.08 -0.09 -1.59; Mo(s) -2.43 0.40 -0.70; Mo(s) 1.69 1.85 -0.73; Mo(s) 0.95 -2.50 -0.56; Mo(s) -1.65 -2.07 0.09; Mo(s) -0.80 2.43 0.06; Mo(s) 2.78 -0.51 0.21; Mo(s) -4.92 0.89 0.07; Mo(s) 3.45 3.63 0.16"}}, "run_times": ["a search for a fragment's poses with the learned potential PET-MAD (91 atoms): 946 s on 16 vCPUs (AMD EPYC).", "a search for a step's saddles with the learned potential PET-MAD (91 atoms): 1,112 s on 16 vCPUs (AMD EPYC).", "rev-vdW-DF2 search for a saddle and its ends in our DFT code, with the learned potential PET-MAD choosing the steps (91 atoms): 2,536 s on 16 vCPUs (AMD EPYC).", "rev-vdW-DF2 relaxation of a slab in our DFT code (84 atoms): 71 s on 16 vCPUs (Intel Xeon).", "rev-vdW-DF2 single point on a slab in our DFT code, with a search for lower electronic states, 3 runs (84 to 91 atoms): 55 to 929 s each on 16 vCPUs (AMD EPYC, Intel Xeon).", "r²SCAN+rVV10 single point on a slab in our DFT code, with a search for lower electronic states, 2 runs (84 to 91 atoms): 183 to 448 s each on 16 vCPUs (AMD EPYC, Intel Xeon).", "optB88-vdW single point on a slab in our DFT code, with a search for lower electronic states, 2 runs (84 to 91 atoms): 72 to 81 s each on 16 vCPUs (AMD EPYC, Intel Xeon).", "RPBE single point on a slab in our DFT code, with a search for lower electronic states, 2 runs (84 to 91 atoms): 80 to 168 s each on 16 vCPUs (AMD EPYC, Intel Xeon).", "searches for saddles and their ends with a learned potential, and not DFT (91 atoms): 10 s on one shared H100.", "rev-vdW-DF2 force constants of an adsorbate by finite differences in our DFT code, 2 runs (91 atoms): 1,027 to 1,069 s each on 16 vCPUs (Intel Xeon)."]}